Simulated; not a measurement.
{"formula": "U3Si", "space_group": "I4/mcm", "property": "an error bar on a formation energy", "method": {"name": "BEEF-vdW's ensemble, starting from the crystal as relaxed in r²SCAN", "program": "VASP 6.6.1", "settings": {"compare": "elements"}, "run_in": "BEEF-vdW", "as_run": ["Energies in BEEF-vdW, by VASP. Each spread is one standard deviation over its ensemble of functionals, with the structures and densities held.", "The crystal was relaxed again in BEEF-vdW, from its ground state's magnetic order, and its volume grew by 1.8%."], "by_quantity": ["formation energy: BEEF-vdW, with its ensemble's spread"], "in_general": "The crystal, its elements and competing phases are relaxed in BEEF-vdW, which has an ensemble of variants (Wellendorff et al., 2012). All variants are GGAs with the same dispersion, so their spread misses shared errors. Of our 124 nonmagnetic compounds, 65% had a measured enthalpy within one spread. BEEF-vdW's formation enthalpies averaged 0.18 eV per atom too shallow for insulators, 0.12 for carbides, nitrides and borides, and about right for intermetallics. VASP gives the energies, their parts, forces and stresses, and ASE makes the ensemble's members from the parts. Our own scripts step the structures to their minima, take differences between phases, and work out the members' spread and shares."}, "notes": ["Energies in BEEF-vdW, by VASP. Each spread is one standard deviation over its ensemble of functionals, with the structures and densities held.", "It wasn't set against any competing phase.", "All the ensemble's functionals are GGAs, so its spread leaves out what a U or exact exchange would do to d or f electrons with moments. Our 124 test compounds had no moments."], "values": {"formation_energy_in_BEEF-vdW_in_eV_per_atom": -0.271, "spread_of_the_formation_energy_over_BEEF-vdW's_ensemble_in_eV_per_atom": 0.086}, "structure": {"cell": {"a": 5.971, "c": 8.553}, "sites": [["U", "4b", 0, 0.5, 0.25], ["U", "8h", 0.2199, 0.7199, 0], ["Si", "4a", 0, 0, 0.25]], "relaxed_in": "r²SCAN", "starting_structure": "a measured one from the Crystallography Open Database"}, "notes_on_the_results": {"notes": ["The crystal was relaxed again in BEEF-vdW, from its ground state's magnetic order, and its volume grew by 1.8%.", "Formation energy: −0.271 eV per atom, with a spread of 0.086, from α-U (space group Cmcm) and Si (space group Fd-3m)."], "on_the_method": {"uncertainty_of_the_calculation": {"formation energy": "0.09 eV per atom"}}}, "run_times": {"this_calculation": ["VASP, BEEF-vdW single point, 4 runs (8 atoms): from 82 s (3×3×3 k-mesh, spin-polarised, light settings) to 5.7 min (7×7×7 k-mesh, spin-polarised) on 16 vCPUs (AMD EPYC), summing to 14 min.", "The learned potential PET-OMat, finite-difference Hessian to precondition DFT's relaxation (8 atoms): 15 s on 4 vCPUs (AMD EPYC).", "VASP, BEEF-vdW relaxation (8 atoms, 5×5×5 k-mesh, 4 steps): 4.4 min on 16 vCPUs (AMD EPYC).", "VASP, BEEF-vdW single point with its error ensemble, 3 runs: from 25 s (2 atoms, 8×8×8 k-mesh) to 6.5 min (8 atoms, 7×7×7 k-mesh, spin-polarised) on 16 vCPUs (AMD EPYC), summing to 8.3 min.", "Together these used 7.2 vCPU-hours."]}}